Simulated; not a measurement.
{"formula": "Ti2Ir2GaAl", "space_group": "P-6m2", "property": "Bader charges", "method": {"name": "r²SCAN, with Bader's analysis of the density", "program": "our DFT code", "known_error": "In our tests on over 100 crystals, our DFT code's and VASP's mean charges of an element differed by 0.01 e in the median, and by about 0.3 e at most, in perchlorates, where our DFT code's match a calculation with all the electrons."}, "notes": ["Sites are numbered by element in the order of the structure's list, and are given only where an element's atoms differ by 0.05 e or more.", "A Bader charge is not an oxidation state: in a salt it's usually smaller, and in an alloy it also counts how the atoms share the space.", "Our own script averages the atoms' charges, and gives any maximum of the density on a bond between two like atoms of a non-metal or metalloid to those atoms.", "Electrons between the atoms, as in an electride, count as an atom's unless the density has a maximum there.", "The values leave out spin–orbit coupling."], "caution": "The crystal's structure or ground state is in some doubt; see the notes after the results.", "structure": {"cell": {"a": 4.377, "c": 5.344}, "sites": [["Ti", "2g", 0, 0, 0.2553], ["Ir", "1c", "1/3", "2/3", 0], ["Ir", "1f", "2/3", "1/3", 0.5], ["Ga", "1d", "1/3", "2/3", 0.5], ["Al", "1e", "2/3", "1/3", 0]], "relaxed_in": "r²SCAN", "starting_structure": "a calculated one from the Open Quantum Materials Database"}, "values": {"mean_charges_e": {"Ti": 1.35, "Ir": -2.37, "Ga": 0.24, "Al": 1.79}, "charges_of_unlike_sites_e": {"Ir1": -2.76, "Ir2": -1.97}, "mean_basin_volumes_Å3": {"Ti": 10.0, "Ir": 25.0, "Ga": 12.4, "Al": 6.3}}, "ground_state": {"method": "r²SCAN", "program": "our DFT code", "energy_above_hull_meV_per_atom": 105, "magnetic_order": "antiferromagnetic"}, "notes_on_the_results": {"notes": ["The remaining notes are on the crystal's structure and ground state.", "DFT often gives a metal weak moments that the real one lacks, so this one's may not be real."]}, "run_times": {"this_property": ["Our DFT code, r²SCAN single point with Bader charges (12 atoms, 864 k-points, spin-polarised): 73 s on 16 vCPUs (AMD EPYC)."]}}